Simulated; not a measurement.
{"formula": "La2Ag2Ti3O10", "space_group": "I4/mmm", "property": "electronic permittivity and Born charges", "method": {"name": "HSE06 perturbation theory, with the ions held, on the structure from r²SCAN", "program": "dft", "known_error": "In our tests of HSE06 on 19 crystals without moments, the electronic permittivity was typically 2% from the measured one, and at worst 35% too low."}, "notes": ["The indices and the reflectance, at normal incidence, hold well below the gap and above the vibrations, and the polarisability is by Clausius and Mossotti's relation. A single permittivity is a mean over directions, and the single index and the reflectance follow from the mean electronic permittivity. The principal indices are listed lowest first, and the birefringence is their spread.", "Tensors have x along a and y in the plane of a and b, and a Born tensor is that of the atom at its site's listed position, with a row for each direction of the field. An element's sites are numbered in the structure's order.", "The structure's stability wasn't tested in HSE06.", "The remaining notes are on the crystal's structure and ground state.", "r²SCAN puts Cu's and Ag's filled d levels too high, so such a compound's gap is typically 0.8 to 1.5 eV too narrow, and can close."], "values": {"electronic_permittivity": 5.0, "refractive_index": 2.24, "principal_refractive_indices": [2.231, 2.231, 2.247], "birefringence": 0.017, "reflectance_below_the_gap": 0.146, "electronic_polarisability_Å3_per_formula_unit": 28.9, "electronic_permittivity_tensor": [[4.98, 0, 0], [0, 4.98, 0], [0, 0, 5.05]], "born_charges_e": [{"site": "Ag", "mean": 1.48, "tensor": [[1.38, 0, 0], [0, 1.38, 0], [0, 0, 1.68]]}, {"site": "La", "mean": 4.25, "tensor": [[4.33, 0, 0], [0, 4.33, 0], [0, 0, 4.11]]}, {"site": "Ti1", "mean": 6.3, "tensor": [[6.55, 0, 0], [0, 6.55, 0], [0, 0, 5.79]]}, {"site": "Ti2", "mean": 5.32, "tensor": [[5.4, 0, 0], [0, 5.4, 0], [0, 0, 5.16]]}, {"site": "O1", "mean": -3.13, "tensor": [[-2.09, 0, 0], [0, -5.3, 0], [0, 0, -1.98]]}, {"site": "O2", "mean": -2.97, "tensor": [[-2.48, 0, 0], [0, -2.48, 0], [0, 0, -3.95]]}, {"site": "O3", "mean": -2.32, "tensor": [[-1.51, 0, 0], [0, -1.51, 0], [0, 0, -3.94]]}, {"site": "O4", "mean": -2.89, "tensor": [[-2.25, 0, 0], [0, -4.44, 0], [0, 0, -1.98]]}]}, "structure": {"cell": {"a": 3.837, "c": 28.823}, "sites": [["Ag", "4e", 0, 0, 0.2869], ["La", "4e", 0, 0, 0.4253], ["Ti", "2a", 0, 0, 0], ["Ti", "4e", 0, 0, 0.1474], ["O", "4c", 0, 0.5, 0], ["O", "4e", 0, 0, 0.067], ["O", "4e", 0, 0, 0.2081], ["O", "8g", 0, 0.5, 0.1322]], "relaxed_in": "r²SCAN", "starting_structure": "a measured one from the Crystallography Open Database"}, "ground_state": {"method": "r²SCAN", "program": "dft", "energy_above_hull_meV_per_atom": 38, "magnetic_order": "none"}, "run_times": {"this_property": ["HSE06 single point (17 atoms, 25 k-points): 15 s on 16 vCPUs (AMD EPYC).", "HSE06 DFPT permittivity and Born charges with their ground state (17 atoms, 25 k-points): 4.6 min on 16 vCPUs (AMD EPYC).", "Together these used 77 vCPU-minutes."]}}